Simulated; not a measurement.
{"formula": "MoMn2Ir", "space_group": "Imm2", "property": "altermagnetism and spin splitting", "method": {"name": "r²SCAN", "program": "dft", "known_error": "Its classing of a given order agreed with a second analysis for all 137 antiferromagnets in our tests, so it is as sure as the calculated order and structure."}, "notes": ["The values leave out spin–orbit coupling.", "The remaining notes are on the crystal's structure and ground state.", "r²SCAN can give a metal moments that are too large, or that the real one lacks, and can choose the wrong order.", "r²SCAN's large moments on Mn made several metals' volumes over 5% too large in our tests."], "values": {"is_altermagnet": false, "largest_spin_moment_within_a_sphere_μB": 3.42}, "structure": {"cell": {"a": 3.493, "b": 4.009, "c": 8.102}, "sites": [["Mo", "2a", 0, 0, 0], ["Mn", "2a", 0, 0, 0.4916], ["Mn", "2b", 0, 0.5, 0.7455], ["Ir", "2b", 0, 0.5, 0.2518]], "relaxed_in": "r²SCAN", "starting_structure": "a calculated one from the Alexandria database"}, "ground_state": {"method": "r²SCAN", "program": "dft", "energy_above_hull_meV_per_atom": 131, "magnetic_order": "antiferromagnetic"}, "notes_on_the_results": {"notes": ["In the calculated order, spins are opposed in all of the Mn1–Mn2 pairs at 2.65 Å and in none at 2.87 Å. An element's sites are numbered as they come in the structure. The real crystal's pattern can be another.", "It isn't an altermagnet, since a translation takes one spin's atoms to the other's, which makes the two spins' bands the same at every k-point. None of the orders that were searched is one.", "The remaining notes are on the crystal's structure and ground state.", "The crystal's relaxation began in space group I-4m2 with 4 atoms in the primitive cell, and didn't keep that symmetry."]}}